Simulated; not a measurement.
{"material": "amorphous C₄₁H₃₄Si₂₅ at 1.830 g/cm³", "family": "covalent amorphous films", "design": {"base": "C", "second": "H", "second_percent": 34, "third": "Si", "third_percent": 25, "fourth": null, "fourth_percent": 0, "packing": 78}, "nominal_atomic_percent": {"C": 41.0, "H": 34.0, "Si": 25.0}, "method": "One cell of this glass, which learned potentials quenched from the melt and DFT then relaxed. One cell's values scatter about the glass's. Springs hindered gas molecules from forming while it was hot, and where there is Si they also hinder any O from bonding to C or H. The density is an input. So fast a quench leaves far more dangling bonds than a real film has, and the composition may really crystallise or unmix. VASP then calculated the cells in r²SCAN+rVV10 at one k-point, without spin. A cell counts as relaxed if no force is over 0.15 eV/Å. A learned potential proposes how the ions follow a strain or a field, and directions in which it slides are pinned. That can leave one cell's modulus a fifth too high. The moduli are Voigt's averages, an upper bound. Neighbours are counted within 0.4 Å of the sum of their covalent radii but not across four-membered rings, and their means are over the atoms other than hydrogen. The mean bond length averages each kind of bond's median, and leaves out bonds to hydrogen. The formation energy is from the elements' crystals and molecules, whose runs had their own cutoff and k-meshes, with no correction. The electrons' responses are plain r²SCAN's. The spectrum is of independent electrons on a finer mesh, with the empty bands raised by HSE06's shift. The index is at 633 nm, from ε∞ in a finite field, with that spectrum's dispersion. A defect's absorption can pull a cell's index below √ε∞.", "check_against_measurements": {"summary": "Against measurements on deposited films, at their measured densities, this method's mean error, and its root-mean-square error in a change, were: Young's modulus 15% high and 31% (9 cases, and 4 with no value); index 31% high and 76% (10 cases, and 7 with no value); dielectric constant κ 4% low and 23% (13 cases, and 1 with no value). Over amorphous materials of all sorts, they were 1% high and 2% for 50 bond lengths, and 1% high and 13% for 53 coordination numbers. The index did no better than predicting no change. No formation energy or thermal conductivity was compared.", "properties": {"Young's modulus": {"bar": "missed, with an error in a change of 31%, against a bar of 22% and 143% for predicting no change", "least_change_taken_as_resolved": "37%"}, "dielectric constant κ": {"bar": "missed, with an error in a change of 23%, against a bar of 15% and 40% for predicting no change", "least_change_taken_as_resolved": "27%"}, "mean bond length": {"bar": "missed, with an error in a change of 2.7% among films, against a bar of 2% and 22% for predicting no change", "least_change_taken_as_resolved": "4%"}, "mean coordination number": {"bar": "missed, with an error in a change of 13% (15% among films), against a bar of 10% and 69% for predicting no change", "least_change_taken_as_resolved": "17%"}}, "failed": {"refractive index": "an error in a change of 76%, against a bar of 3.5% and 18% for predicting no change"}}, "caution": "Some of these results are doubtful; see the notes after them.", "atoms_in_the_cell": {"C": 53, "H": 44, "Si": 32}, "density_g_per_cm3": 1.83, "youngs_modulus_gpa": 95.857, "mean_coordination": 3.906, "mean_bond_length_angstrom": 1.866, "formation_energy_ev_per_atom": 0.079, "pressure_gpa": -3.934, "bulk_modulus_gpa": 48.426, "shear_modulus_gpa": 40.961, "hse06_gap_between_levels_at_gamma_ev": 0.343, "failures": ["It gave no response to a field. Its gap in r²SCAN is under 0.25 eV, which is too narrow for a finite field."], "structure_from_the_learned_potential": {"cubic_cell_side_angstrom": 11.275, "positions_angstrom": {"C": [[3.768, 7.469, 4.432], [10.855, 7.34, 8.375], [10.256, 8.706, 1.487], [7.679, 11.117, 4.072], [2.869, 0.678, 7.868], [6.489, 1.626, 1.41], [5.89, 9.054, 6.23], [9.652, 9.922, 9.639], [5.639, 2.565, 9.86], [7.435, 10.04, 1.312], [7.817, 3.147, 7.806], [10.527, 1.456, 5.526], [1.72, 4.367, 1.736], [8.749, 2.682, 3.2], [10.223, 1.196, 8.552], [4.352, 1.937, 3.598], [10.562, 3.258, 0.363], [9.416, 0.562, 0.695], [0.176, 2.096, 8.238], [9.223, 10.668, 3.765], [9.796, 4.539, 5.636], [5.885, 5.575, 7.622], [2.262, 9.77, 1.445], [2.191, 2.901, 10.218], [7.432, 4.778, 0.032], [1.644, 3.697, 5.956], [10.9, 9.941, 6.703], [1.24, 10.026, 9.297], [5.542, 6.159, 10.067], [3.859, 10.343, 4.063], [4.879, 10.587, 2.999], [5.155, 6.604, 8.551], [4.592, 9.896, 8.795], [7.611, 2.973, 6.154], [4.397, 5.26, 10.654], [2.427, 7.761, 3.724], [7.164, 0.518, 9.76], [2.246, 0.758, 6.379], [5.342, 0.685, 6.256], [1.052, 11.214, 10.216], [0.152, 1.429, 2.487], [4.638, 4.122, 0.441], [7.221, 8.514, 9.042], [5.967, 1.244, 9.333], [6.931, 5.432, 9.987], [2.656, 9.182, 6.621], [9.827, 6.601, 9.261], [3.682, 1.037, 0.521], [5.679, 2.317, 4.049], [1.059, 1.43, 1.512], [8.125, 11.2, 7.234], [7.349, 6.042, 7.261], [0.731, 10.244, 4.248]], "H": [[3.622, 2.756, 3.532], [10.87, 8.767, 0.591], [6.457, 8.281, 5.7], [7.237, 9.133, 0.736], [2.329, 7.16, 2.816], [4.321, 4.424, 1.434], [9.559, 7.875, 1.357], [2.001, 5.298, 1.241], [5.629, 7.035, 10.718], [3.919, 4.811, 9.775], [3.718, 6.559, 5.036], [3.241, 9.367, 1.165], [4.079, 6.439, 8.438], [5.316, 5.391, 6.714], [2.721, 3.568, 6.071], [1.599, 7.462, 4.374], [9.491, 9.17, 10.413], [4.761, 10.008, 9.871], [6.876, 8.567, 10.087], [4.934, 3.324, 6.527], [0.046, 3.129, 8.578], [6.742, 8.565, 3.472], [8.412, 3.697, 2.943], [9.696, 5.293, 4.85], [2.083, 3.795, 9.597], [10.668, 7.106, 7.323], [0.89, 4.583, 2.409], [9.989, 6.846, 10.315], [2.564, 4.021, 2.327], [10.776, 4.646, 6.083], [7.362, 6.804, 6.479], [4.561, 7.322, 3.694], [1.517, 9.091, 1.032], [0.57, 6.927, 8.595], [1.35, 4.537, 6.585], [10.033, 5.524, 9.214], [1.457, 3.967, 4.915], [10.916, 8.442, 2.311], [2.253, 8.168, 6.74], [3.633, 5.934, 11.05], [7.293, 5.434, 0.899], [8.496, 4.554, 11.25], [10.127, 8.001, 4.694], [10.031, 3.484, 10.721]], "Si": [[9.936, 0.219, 6.921], [2.795, 10.038, 8.307], [1.682, 1.431, 9.165], [9.917, 2.159, 1.647], [3.784, 0.681, 5.085], [1.343, 10.37, 6.014], [8.315, 4.567, 6.724], [6.591, 9.965, 2.971], [10.411, 0.222, 10.279], [2.217, 9.621, 3.3], [3.893, 2.592, 10.88], [7.535, 0.438, 0.393], [6.283, 3.243, 0.308], [0.826, 2.067, 6.433], [4.736, 0.894, 1.969], [1.065, 3.097, 0.499], [7.99, 10.214, 8.858], [5.909, 2.446, 5.829], [9.238, 10.26, 1.832], [10.993, 9.246, 8.503], [5.624, 8.506, 8.088], [8.356, 1.493, 8.405], [7.177, 1.658, 3.197], [9.253, 2.787, 5.051], [4.76, 0.421, 8.049], [2.111, 0.147, 0.593], [4.156, 9.024, 5.415], [7.967, 6.737, 8.939], [10.399, 9.45, 4.877], [6.827, 10.832, 5.909], [6.418, 4.045, 8.751], [10.866, 0.45, 3.948]]}}, "structure_relaxed_by_dft": {"cubic_cell_side_angstrom": 11.275, "positions_angstrom": {"C": [[3.798, 7.471, 4.436], [10.831, 7.323, 8.367], [10.335, 8.745, 1.448], [7.724, 11.076, 4.059], [2.838, 0.657, 7.876], [6.487, 1.633, 1.403], [5.905, 9.062, 6.239], [9.638, 9.912, 9.649], [5.647, 2.584, 9.85], [7.46, 10.034, 1.287], [7.814, 3.16, 7.789], [10.524, 1.453, 5.532], [1.72, 4.348, 1.741], [8.72, 2.634, 3.22], [10.219, 1.19, 8.565], [4.285, 1.97, 3.582], [10.535, 3.306, 0.405], [9.412, 0.591, 0.693], [0.162, 2.108, 8.247], [9.25, 10.628, 3.767], [9.772, 4.535, 5.581], [5.848, 5.563, 7.631], [2.315, 9.767, 1.447], [2.179, 2.901, 10.227], [7.435, 4.816, 0.05], [1.634, 3.723, 6.011], [10.912, 9.93, 6.705], [1.233, 9.99, 9.303], [5.518, 6.165, 10.065], [3.886, 10.366, 4.057], [4.94, 10.651, 3.038], [5.123, 6.603, 8.55], [4.588, 9.888, 8.812], [7.592, 2.97, 6.153], [4.395, 5.242, 10.62], [2.444, 7.771, 3.74], [7.154, 0.515, 9.761], [2.239, 0.772, 6.379], [5.33, 0.699, 6.295], [1.044, 11.212, 10.217], [0.167, 1.421, 2.495], [4.652, 4.123, 0.427], [7.214, 8.504, 9.031], [5.953, 1.239, 9.35], [6.916, 5.443, 9.994], [2.676, 9.189, 6.619], [9.812, 6.577, 9.268], [3.705, 0.993, 0.474], [5.672, 2.15, 4.052], [1.037, 1.44, 1.473], [8.129, 11.208, 7.235], [7.327, 6.04, 7.27], [0.744, 10.236, 4.245]], "H": [[3.667, 2.879, 3.649], [10.924, 8.817, 0.53], [6.463, 8.284, 5.698], [7.296, 9.12, 0.706], [2.325, 7.167, 2.832], [4.326, 4.427, 1.42], [9.651, 7.893, 1.342], [1.982, 5.296, 1.258], [5.601, 7.043, 10.723], [3.972, 4.76, 9.726], [3.758, 6.55, 5.032], [3.323, 9.4, 1.197], [4.039, 6.456, 8.447], [5.29, 5.38, 6.713], [2.704, 3.604, 6.215], [1.619, 7.483, 4.403], [9.452, 9.143, 10.406], [4.775, 9.993, 9.89], [6.874, 8.581, 10.08], [4.876, 3.37, 6.395], [0.024, 3.154, 8.557], [6.746, 8.526, 3.425], [8.333, 3.635, 2.951], [9.562, 5.227, 4.753], [2.082, 3.803, 9.606], [10.62, 7.105, 7.311], [0.895, 4.542, 2.434], [9.979, 6.831, 10.326], [2.578, 3.989, 2.309], [10.766, 4.746, 5.955], [7.325, 6.803, 6.484], [4.59, 7.333, 3.689], [1.613, 9.039, 1.033], [0.56, 6.911, 8.556], [1.281, 4.569, 6.609], [10.014, 5.493, 9.224], [1.53, 3.984, 4.952], [11.019, 8.507, 2.266], [2.272, 8.171, 6.739], [3.578, 5.879, 10.982], [7.25, 5.475, 0.914], [8.513, 4.655, 0.012], [10.148, 7.961, 4.714], [9.957, 3.579, 10.804]], "Si": [[9.946, 0.204, 6.917], [2.79, 10.022, 8.317], [1.655, 1.43, 9.178], [9.895, 2.16, 1.68], [3.753, 0.711, 5.083], [1.352, 10.363, 6.009], [8.313, 4.582, 6.711], [6.624, 9.942, 2.954], [10.398, 0.209, 10.281], [2.241, 9.631, 3.304], [3.895, 2.593, 10.872], [7.531, 0.446, 0.391], [6.317, 3.261, 0.324], [0.811, 2.081, 6.438], [4.714, 0.945, 1.97], [1.052, 3.105, 0.492], [7.979, 10.207, 8.868], [5.89, 2.432, 5.837], [9.277, 10.261, 1.821], [10.977, 9.225, 8.505], [5.615, 8.491, 8.092], [8.361, 1.506, 8.36], [7.183, 1.539, 3.196], [9.239, 2.769, 5.062], [4.736, 0.407, 8.07], [2.121, 0.12, 0.558], [4.182, 9.027, 5.418], [7.958, 6.733, 8.939], [10.416, 9.423, 4.869], [6.813, 10.825, 5.928], [6.412, 4.045, 8.747], [10.875, 0.443, 3.963]]}}, "notes_on_the_results": {"known_limit": "A later test found that the cells of amorphous C₄₁H₃₄Si₂₅ at 1.830 g/cm³ (a packing of 78) have partly unmixed. On average, H is 59% of the atoms in a cell's richer half and 13% in the other, where a random mix would give about 41% and 27%. The means over the cells may therefore depend on their size, and needn't be a uniform film's. "}, "run_times": ["melt and quenches on learned NEPs in LAMMPS, and an anneal on PET-MAD-S 1.6, 6 runs (129 to 130 atoms): 5,539 to 9,002 s each on 4 vCPUs (AMD EPYC).", "r²SCAN+rVV10 relaxation in VASP, 5 runs (129 to 130 atoms): 649 to 2,158 s each on 16 vCPUs (AMD EPYC).", "a step, with no result, 3 runs: 92 to 127 s each on 16 vCPUs (AMD EPYC).", "r²SCAN+rVV10 elastic constants in VASP, 5 runs (129 to 130 atoms): 1,043 to 1,533 s each on 16 vCPUs (AMD EPYC).", "HSE06 levels in VASP, 3 runs (129 to 130 atoms): 117 to 136 s each on 16 vCPUs (AMD EPYC).", "r²SCAN optical spectrum in VASP, 3 runs (129 to 130 atoms): 713 to 890 s each on 16 vCPUs (AMD EPYC)."]}